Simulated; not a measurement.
{"formula": "CeCu2Zn3", "space_group": "P6/mmm", "property": "vacancy", "of": {"defect": "Ce vacancy", "charge": 0}, "method": {"name": "r²SCAN supercell, relaxed in a fixed cell", "program": "dft", "known_error": "In 25 pure metals the vacancy's energy was 0.3 eV from the measured one on average and up to 1.1 eV off; no alloy or metallic compound was checked, and of magnetic compounds only two oxides, whose O vacancies were 0.3 and 0.9 eV too high."}, "notes": ["The remaining notes are on the crystal's structure and ground state.", "r²SCAN leaves the 4f electron of trivalent Ce at the Fermi level, which can make an insulator a metal. A partly filled 4f shell has several states in r²SCAN, and a calculation can end in one that is up to 0.1 eV per atom above the lowest.", "r²SCAN can give a metal moments that are too large, or that the real one lacks, and can choose the wrong order."], "values": {"formation_energy_with_its_atom_put_in_its_element_eV": null, "element_as": null, "change_of_net_moment_muB": null}, "structure": {"cell": {"a": 5.199, "c": 4.198}, "sites": [["Ce", "1a", 0, 0, 0], ["Cu", "2c", "1/3", "2/3", 0], ["Zn", "3g", 0.5, 0, 0.5]], "relaxed_in": "r²SCAN", "starting_structure": "a measured one from the Crystallography Open Database"}, "ground_state": {"method": "r²SCAN", "program": "dft", "energy_above_hull_meV_per_atom": 0, "magnetic_order": "antiferromagnetic"}, "notes_on_the_results": {"notes": ["Its energy isn't settled. It changes the moments of atoms over 5.2 Å away by up to 1.7 μB, so the supercell has left the crystal's magnetic state. In a supercell of 48 atoms that repeats every 9.9 Å, the calculation gave 2.74 eV for the vacancy, against fcc Ce (space group Fm-3m). The cell's net moment changed by 3.12 μB. A lone vacancy's energy in this crystal may be very different, so nothing here counts as a value. A learned potential (PET-OMat) gave DFT its first guess."]}, "run_times": {"this_property": ["The learned potential PET-OMat, relaxations of a supercell with a vacancy (47 atoms, 1 defect position): 39 s on 16 vCPUs (AMD EPYC).", "r²SCAN relaxation in a fixed cell (47 atoms, 3×3×3 k-mesh, spin-polarised, 5 steps): 32 min on 16 vCPUs (Intel Xeon).", "r²SCAN relaxation in a fixed cell (48 atoms, 3×3×3 k-mesh, spin-polarised, 4 steps): 53 min on 32 vCPUs (Intel Xeon).", "r²SCAN single point (12 atoms, 864 k-points, spin-polarised): 3.3 min on 16 vCPUs (Intel Xeon).", "r²SCAN single point (12 atoms, 108 k-points, spin-polarised): 93 s on 4 vCPUs (Intel Xeon).", "r²SCAN single point, 2 runs (47 atoms, spin-polarised): 9.0 min (3×3×3 k-mesh) and 4.3 h (6×6×6 k-mesh) on 32 vCPUs.", "r²SCAN single point, with its SCF unconverged (47 atoms, 6×6×6 k-mesh, spin-polarised): 50 min on 16 vCPUs (AMD EPYC).", "r²SCAN relaxation in a fixed cell, with its SCF unconverged (48 atoms, 3×3×3 k-mesh, spin-polarised): 6.2 min on 16 vCPUs (AMD EPYC).", "Together these used 196 vCPU-hours.", "Its runs, timed or not, include those on the perfect crystal, but not any shared ones behind its element's energy."]}}